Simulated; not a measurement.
{"formula": "Ca2RhPt4Ge3", "space_group": "P-4m2", "property": "orbital make-up of the electronic states", "method": {"name": "r²SCAN, with Löwdin's projections of the states", "program": "our DFT code", "known_error": "In our tests on 61 crystals, our DFT code and VASP agreed within 0.05 eV on a centre and 1 point on a share nine times in ten, but another choice of orbitals often changes a share by 10 to 60% of itself, and typically moves a centre by 0.1 eV, or by 0.3 for an early metal's d and 0.7 for a metal's p."}, "notes": ["Our DFT code projects the states on free atoms' orbitals, made orthogonal by Löwdin's method, and our own script averages over energy, so counts and shares are approximate.", "A shell's centre is the mean energy of the middle 80% of its filled states, over all its element's atoms, and its marks are the means around their 10% and 90% points. Its count includes its share of the bonds, so a formally empty shell has one too.", "Energies are from the Fermi level, and states are counted down to −12 eV, or −17 for Ge 4s and Ge 4p. A shell may have gaps between its marks, so its centre is a mean and needn't be a level. Weight in a distant band can pull a mark far out, and the centre too.", "Densities of states are of both spins, and are converged to about 5%, except beside narrow peaks and in dips. Those at the Fermi level are averaged over about 0.1 eV, so beside a steep edge they take in its tail.", "The rest of the states lies in shells that aren't named, such as most elements' outer s, or in no orbital, as between the atoms. Most metals' empty p shells aren't projected on, so their neighbours' counts and shares take in part of that weight.", "The empty d shell of Ca is projected on for the shares, and not for the counts.", "The d shell of Ca is wide enough to take in part of the neighbours' states, so its weight at the Fermi level can be too high.", "These states are calculated without spin–orbit coupling, which would split Pt 5d."], "structure": {"cell": {"a": 4.053, "c": 11.127}, "sites": [["Ca", "2g", 0, 0.5, 0.2452], ["Rh", "1a", 0, 0, 0], ["Pt", "1c", 0.5, 0.5, 0.5], ["Pt", "1d", 0, 0, 0.5], ["Pt", "2g", 0, 0.5, 0.8505], ["Ge", "1b", 0.5, 0.5, 0], ["Ge", "2g", 0, 0.5, 0.6364]], "relaxed_in": "r²SCAN", "starting_structure": "a calculated one from the Alexandria database"}, "values": {"filled_shells": {"Rh 4d": {"electrons_per_atom": 8.5, "centre_eV": -2.18, "lower_mark_eV": -4.8, "upper_mark_eV": -0.5}, "Pt 5d": {"electrons_per_atom": 9.1, "centre_eV": -3.99, "lower_mark_eV": -5.9, "upper_mark_eV": -1.9}, "Ge 4s": {"electrons_per_atom": 1.5, "centre_eV": -9.39, "lower_mark_eV": -11.0, "upper_mark_eV": -2.5}, "Ge 4p": {"electrons_per_atom": 3.0, "centre_eV": -4.15, "lower_mark_eV": -6.5, "upper_mark_eV": -0.9}}, "states_at_the_fermi_level_per_eV_per_atom": 0.53, "mean_states_per_eV_per_atom_in_ranges_from_the_fermi_level": {"−1.5 to 0 eV": 0.64, "−0.3 to 0 eV": 0.57, "0 to 0.3 eV": 0.54, "0 to 1.5 eV": 0.49}, "shares_at_the_fermi_level_percent": {"Pt 5d": 28, "Rh 4d": 27, "Ge 4p": 24, "Ca 3d": 9, "Ge 4s": 3, "the rest": 9}, "states_at_the_fermi_level_per_eV_per_atom_of_its_element": {"Ca 3d": 0.25, "Rh 4d": 1.44, "Pt 5d": 0.37, "Ge 4s": 0.054, "Ge 4p": 0.42}}, "ground_state": {"method": "r²SCAN", "program": "our DFT code", "energy_above_hull_meV_per_atom": 107, "magnetic_order": "none"}, "notes_on_the_results": {"notes": ["Within 1.5 eV of the Fermi level the density of states, per eV and atom and averaged over about 0.1 eV, is highest (0.85) at −1.10 eV. It stays above half of that from −1.83 to −0.68 eV, which reaches beyond those 1.5 eV. Within 1.5 eV of the Fermi level it is lowest (0.37) at −0.55 eV."]}, "run_times": {"this_property": ["Our DFT code, r²SCAN single point with density of states, 2 runs (10 atoms, 324 k-points, 1,536-point k-mesh for the density of states): 39 to 50 s each on 16 vCPUs (Intel Xeon).", "Of these, the runs added for the analysis of the shells (methods run: r²SCAN) used 10 vCPU-minutes.", "Of these, the runs added for the analysis of the Fermi level (methods run: r²SCAN) used 13 vCPU-minutes.", "A calculation may also rest on runs that weren't added for it."]}}